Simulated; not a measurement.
{"formula": "Li3AsO4", "space_group": "Pmn2_1", "property": "large polarons", "method": {"name": "r²SCAN, by Fröhlich's model and Feynman's solution of it, from the band masses, the Born charges and the vibrations at Γ", "program": "dft", "known_error": "In our tests on six simple semiconductors and halides, the electrons' coupling lay within 20% of the value that follows from measurements in five (listed by Devreese, arXiv:cond-mat/0004497) and was half of it in CuCl (whose measured phonon we took from memory), and holes, edges of d or f bands and compounds of Pb, Bi or Po weren't tested."}, "notes": ["Spin–orbit coupling is left out. Where an edge is made of the levels of As, other than s levels, it can change that carrier's mass severalfold, and the other values change with the mass.", "Masses are in electron masses, at the polar phonons' energy from each band edge, and α is the Fröhlich coupling. The model leaves out short-range forces, which can trap a carrier whatever its α.", "Here k is in the reciprocal vectors of the cell that is given.", "The remaining notes are on the crystal's structure and ground state.", "The gap in r²SCAN is typically 20 to 30% too narrow, by our tests."], "structure": {"cell": {"a": 6.25, "b": 5.366, "c": 4.943}, "sites": [["Li", "2a", 0, 0.1655, 0], ["Li", "4b", 0.2478, 0.331, 0.4999], ["As", "2a", 0, 0.8296, 0.4924], ["O", "2a", 0, 0.1285, 0.602], ["O", "2a", 0, 0.8245, 0.1498], ["O", "4b", 0.2219, 0.6804, 0.6047]], "relaxed_in": "r²SCAN", "starting_structure": "a calculated one from the Materials Project"}, "values": {"electron_frohlich_coupling": 1.9, "electron_polaron_binding_meV": 168, "electron_polaron_mass_m_e": 0.85, "hole_frohlich_coupling": 4.58, "hole_polaron_binding_meV": 424, "hole_polaron_mass_m_e": 11, "mean_longitudinal_polar_phonon_meV": 87}, "ground_state": {"method": "r²SCAN", "program": "dft", "energy_above_hull_meV_per_atom": 0, "magnetic_order": "none"}, "notes_on_the_results": {"notes": ["ε∞ is 2.66 and ε₀ is 5.52, and 1/ε∞ − 1/ε₀, as a mean over directions, is 0.194. The longitudinal polar modes that screen most lie between 71 and 111 meV.", "Electrons, at Γ: the conductivity mass is 0.60, and α uses ⟨√m⟩² = 0.60. Summed over the polar modes, α is 1.90, and with a mean phonon of 87 meV the length √(ħ/2mω) is 8.6 Å. The polaron is bound by 168 meV, and its mass is 0.85.", "Holes, at the zone-boundary point k = (0, 0.5, 0): the conductivity mass is 3.4, and α uses ⟨√m⟩² = 3.5. Summed over the polar modes, α is 4.58, and with a mean phonon of 86 meV the length √(ħ/2mω) is 3.6 Å. The polaron is bound by 424 meV, and its mass is 11. So heavy a carrier, with so short a length, may really be a small polaron, which this model doesn't describe. Another valley at a point near k = (0, 0, 0.35), 0.07 eV further from the gap, is left out."]}, "run_times": {"this_property": ["r²SCAN DFPT Γ-point phonons, permittivity and Born charges with their ground state (16 atoms, 72 k-points, further k-points of its own for the field's response): 28 s on 16 vCPUs (AMD EPYC).", "r²SCAN single point with band energies, 5 runs (16 atoms, 72 k-points): from 12 s (bands at 24 k-points) to 18 s (bands at 56 k-points) on 4 vCPUs (AMD EPYC), summing to 72 s.", "Together these used 12 vCPU-minutes."]}}